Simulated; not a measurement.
{"formula": "ThRu2", "space_group": "Fd-3m", "property": "phonon spectrum", "method": {"name": "harmonic phonons by finite displacements in r²SCAN", "program": "The DFT code for the forces and phonopy 4.13 for the interpolation, with our own scripts for the force constants and sums", "known_error": "In our tests on crystals that r²SCAN makes magnetic metals, the highest optical frequency at Γ, without any longitudinal shift, was typically 4% from the measured one and at worst 19% (12 crystals), but it gave a stable ferromagnet (hcp Co) a large imaginary mode in two programs."}, "notes": ["The force constants are from frozen waves at 4 distinct wavevectors, on a superlattice that is at least 10 Å across. The softest waves were calculated again with more k-points.", "In its magnetic state the force constants repeat in a cell 2 times the primitive one, in which modes are counted.", "The electrons are smeared by 0.15 eV, which weakens any anomaly that comes from the Fermi surface.", "The modes are counted in a larger cell than the crystal's primitive one, and each wave holds several of the crystal's own. So Γ, the zone's boundary and a wave that doubles the cell are here the larger cell's, and no frequency counts as the crystal's value at one of those.", "The sums over the modes are given whether or not the crystal survives to each temperature, and leave out anharmonicity, thermal expansion, the electrons' part and the spins' part.", "The forces are those of its calculated ferrimagnetic order at 0 K.", "The k-points can move a metal's low modes far: in our tests a denser mesh raised one by half in one metal, and made a large imaginary one real in another.", "The spectrum is that of this magnetic state, and weak moments that the real metal lacks could hide an instability.", "An instability that the Fermi surface causes between the calculated wavevectors could be missed, as could a weak one to a uniform strain.", "The Debye temperature is that of a Debye spectrum with the same mean frequency, and can lie far from the usual one, which rests on the sound waves.", "Wavevectors q are in the reciprocal axes of the conventional cell.", "The vibrations are calculated without spin–orbit coupling, which can shift them with such heavy atoms.", "The remaining notes are on the crystal's structure and ground state.", "The magnetic orders were compared without spin–orbit coupling, which is strong on Ru, and can change which is lowest."], "caution": "Some of these results are doubtful; see the notes after them.", "values": {"has_imaginary_modes": false, "highest_frequency_cm-1": 240, "dispersion_in_the_larger_cell_cm-1": {"(ζ, 0, 0)": {"ζ = 0": [0, 0, 0, 26, 26, 37, 37, 40, 53, 53, 66, 70, 72, 72, 72, 82, 82, 102, 102, 102, 103, 124, 124, 125, 125, 127, 127, 136, 152, 155, 155, 156, 156, 192, 213, 239], "ζ = 1/2*": [23, 29, 31, 45, 61, 62, 63, 65, 69, 70, 72, 75, 79, 93, 93, 94, 97, 98, 108, 110, 113, 117, 120, 127, 128, 131, 137, 137, 146, 155, 156, 164, 164, 179, 224, 234], "ζ = 1": [37, 37, 50, 51, 54, 59, 62, 69, 73, 75, 76, 78, 80, 81, 85, 86, 100, 111, 119, 119, 121, 126, 128, 128, 130, 138, 145, 146, 155, 156, 165, 167, 193, 199, 201, 213]}, "(ζ, ζ, 0)": {"ζ = 0": [0, 0, 0, 26, 26, 37, 37, 40, 53, 53, 66, 70, 72, 72, 72, 82, 82, 102, 102, 102, 103, 124, 124, 125, 125, 127, 127, 136, 152, 155, 155, 156, 156, 192, 213, 239], "ζ = 1/2*": [28, 44, 47, 51, 60, 61, 66, 70, 70, 75, 81, 84, 87, 97, 98, 99, 101, 106, 108, 108, 119, 125, 130, 135, 137, 138, 138, 142, 152, 156, 158, 163, 180, 199, 202, 224], "ζ = 1": [37, 37, 50, 51, 54, 59, 62, 69, 73, 75, 76, 78, 80, 81, 85, 86, 100, 111, 119, 119, 121, 126, 128, 128, 130, 138, 145, 146, 155, 156, 165, 167, 193, 199, 201, 213]}, "(ζ, ζ, ζ)": {"ζ = 0": [0, 0, 0, 26, 26, 37, 37, 40, 53, 53, 66, 70, 72, 72, 72, 82, 82, 102, 102, 102, 103, 124, 124, 125, 125, 127, 127, 136, 152, 155, 155, 156, 156, 192, 213, 239], "ζ = 1/4*": [19, 23, 40, 42, 48, 57, 62, 62, 64, 71, 72, 82, 86, 89, 91, 91, 93, 98, 99, 100, 117, 119, 124, 128, 131, 133, 137, 137, 154, 154, 156, 162, 162, 186, 214, 235], "ζ = 1/2": [37, 37, 50, 51, 54, 59, 62, 69, 73, 75, 76, 78, 80, 81, 85, 86, 100, 111, 119, 119, 121, 126, 128, 128, 130, 138, 145, 146, 155, 156, 165, 167, 193, 199, 201, 213]}}, "density_of_states": {"bin_width_cm-1": 20, "percent_of_modes": [1, 6, 8, 17, 16, 10, 18, 10, 5, 3, 3, 3]}, "mean_frequency_cm-1": 109, "mean_frequency_by_element_cm-1": {"Th": 80, "Ru": 124}, "debye_temperature_of_the_mean_frequency_K": 210, "widest_gap_cm-1": 0, "zero_point_energy_meV_per_atom": 20.4, "vibrational_free_energy_meV_per_atom": {"50 K": 19, "100 K": 12, "200 K": -17, "298 K": -57, "600 K": -225, "1000 K": -508}, "vibrational_entropy_J_per_K_mol_atoms": {"50 K": 7.9, "100 K": 19.3, "200 K": 34.6, "298 K": 44.1, "600 K": 61.3, "1000 K": 74.0}, "isochoric_heat_capacity_J_per_K_mol_atoms": {"50 K": 12.5, "100 K": 20.0, "200 K": 23.5, "298 K": 24.3, "600 K": 24.8, "1000 K": 24.9}, "isochoric_specific_heat_at_298_K_J_per_g_K": 0.168, "mean_on_site_force_constant_N_per_m": {"Th": 104, "Ru": 106}, "rms_displacement_along_one_axis_at_298_K_Å": {"Th": 0.11, "Ru": 0.102}, "rms_displacement_along_one_axis_at_0_K_Å": {"Th": 0.035, "Ru": 0.041}}, "structure": {"origin_choice": 2, "cell": {"a": 7.638}, "sites": [["Th", "8a", 0.125, 0.125, 0.125], ["Ru", "16d", 0.5, 0.5, 0.5]], "relaxed_in": "r²SCAN", "starting_structure": "a measured one from the Crystallography Open Database"}, "ground_state": {"method": "r²SCAN", "program": "dft", "energy_above_hull_meV_per_atom": 59, "magnetic_order": "ferrimagnetic", "kind_of_order_is_decided_in_this_method": false}, "notes_on_the_results": {"notes": ["Those differ slightly, which adds to the error of any difference between the runs, and can by itself fail a check.", "At Γ the optical modes are at 26 (×2), 37 (×2), 40, 53 (×2), 66, 70, 72, 72 (×2), 82 (×2), 102, 102 (×2), 103, 124 (×2), 125 (×2), 127 (×2), 136, 152, 155 (×2), 156 (×2), 192, 213 and 239 cm⁻¹.", "On the zone's boundary, where a wave doubles the cell, the lowest mode at each point is 17 cm⁻¹ at q = (1/4, 1/4, 1/4), 37 cm⁻¹ at q = (1/2, 1/2, 1/2) and 42 cm⁻¹ at q = (3/4, 1/4, 1/4). The softest has 66% of its kinetic energy on Th and 34% on Ru.", "The spectrum has no gap wider than 6 cm⁻¹.", "The dispersion's lines are in the reciprocal axes of the conventional cell, and run from Γ up to the wave that doubles the cell in which modes are counted, so each point also has the modes that are folded onto it. A point with * is interpolated, which is least sure for the lowest branches, and can make a real mode imaginary. The moments make some equivalent directions unlike. Each line is only one of those, and its indices don't say which.", "The remaining notes are on the crystal's structure and ground state.", "The magnetic order is undecided, since the lowest states are too close to rank with confidence. DFT often gives a metal weak moments that the real one lacks, so this one's may not be real.", "In its magnetic order, a distortion strains the crystal by up to 0.8%, which is averaged out in the structure that is given."]}, "run_times": {"this_property": ["r²SCAN single point, 44 runs (spin-polarised): from 34 s (12 atoms, 864 k-points) to 26 min (24 atoms, 256 k-points) on 16 vCPUs, summing to 10 h.", "r²SCAN single point, 5 runs (24 atoms, 432 k-points, spin-polarised): 69 min to 2.4 h each on 16 vCPUs, summing to 8.8 h.", "phonopy, phonon spectrum and thermal properties from given force constants (12 atoms): 1 s on 4 vCPUs (AMD EPYC).", "phonopy, phonon density of states from given force constants (12 atoms): 1 s on 4 vCPUs (AMD EPYC).", "phonopy, phonon dispersion from given force constants (12 atoms): 1 s on 4 vCPUs (Intel Xeon).", "Together these used 303 vCPU-hours."]}}